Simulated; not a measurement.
{"formula": "Mn2In2O7", "space_group": "Fd-3m", "property": "surface energy and band edges", "of": {"face": "(3 3 1)", "terminations": ["O, with O at 0.10 Å and MnIn3O4 at 0.38 Å beneath it as cut", "2 O, with O at 0.39 Å beneath it as cut"]}, "method": {"name": "r²SCAN+U (U = 1.7 eV on Mn) on a slab, with HSE06 for the band edges that are marked so", "program": "dft"}, "notes": ["The cut parts a slightly buckled plane of atoms, and a face that ends in the whole plane can have very different values.", "The cut breaks 11.6 In–O (2.11 to 2.38 Å) and 8.7 Mn–O (1.89 Å) bonds per nm², for the two new faces together.", "The slab's two sides differ, so its energy and stress are their means, and any pair of numbers is in the order of the terminations.", "With a U, the d or f electrons at a face may have several states, and no other was sought.", "The slab is bare and stoichiometric. A learned potential (PET-OMat) chose its cut and starting positions, from which r²SCAN+U relaxed it, with its middle held.", "The remaining notes are on the crystal's structure and ground state.", "In our tests on oxides, the gap in r²SCAN with a U missed measured ones by 0.5 eV on average, and was about as often too wide as too narrow.", "r²SCAN+U can choose the wrong magnetic order, or give one to a crystal that really has none."], "caution": "Some of these results are doubtful; see the notes after them.", "structure": {"origin_choice": 2, "cell": {"a": 9.734}, "sites": [["Mn", "16c", 0, 0, 0], ["In", "16d", 0.5, 0.5, 0.5], ["O", "8b", 0.375, 0.375, 0.375], ["O", "48f", 0.3309, 0.125, 0.125]], "relaxed_in": "r²SCAN+U (U = 1.7 eV on Mn)", "starting_structure": "a calculated one from the Materials Project", "slab": {"atoms": 176, "thickness_A": 17.9, "surface_cell": {"a": 6.88, "b": 15.39, "gamma": 77.1}}}, "values": {"mean_surface_energy_J_per_m2": null, "ionisation_energy_eV": null, "electron_affinity_eV": null}, "ground_state": {"method": "r²SCAN+U", "program": "dft", "energy_above_hull_meV_per_atom": 0, "magnetic_order": "ferromagnetic"}, "notes_on_the_results": {"notes": ["The slab, or the cell that it's set against, may not have kept the crystal's state of spins and orbitals, since the slab has under a quarter of that cell's gap. So its figures are unreliable, and none is given as a value.", "The remaining notes are on the crystal's structure and ground state.", "The gap depends on the magnetic order: on the k-points of the final runs in r²SCAN+U, an order with opposed spins at +12.9 meV per Mn has a gap about 0.4 eV wider than the given order's."], "on_the_method": {"known_error": "None applies, since it gives no value."}}, "run_times": {"this_property": ["The learned potential PET-OMat, first guess at the structure, which DFT may not use (22 atoms): 7 s on 4 vCPUs (Intel Xeon).", "The learned potential PET-OMat, screening and relaxations of candidate slabs, 6 runs: from 8 s (at most 96 atoms) to 5.4 min (at most 200 atoms, 4 faces) on 16 vCPUs, summing to 13 min.", "r²SCAN+U single point, 8 runs (spin-polarised): from 13 s (22 atoms, 45 k-points) to 6.7 min (22 atoms, 768 k-points) on 4 vCPUs, summing to 16 min.", "r²SCAN+U single point, 8 runs (spin-polarised): from 6 s (66 atoms, 64 k-points, cell with vacuum) to 68 s (132 atoms, 40 k-points, cell with vacuum) on one H100 GPU, summing to 3.3 min.", "r²SCAN+U single point, 8 runs (spin-polarised): from 33 s (66 atoms, 4 k-points, cell with vacuum) to 13 min (110 atoms, 32 k-points, cell with vacuum) on 16 vCPUs (AMD EPYC), summing to 24 min.", "r²SCAN+U single point, 4 runs (spin-polarised, cell with vacuum): from 5.6 min (132 atoms, 6 k-points) to 22 min (132 atoms, 40 k-points) on 32 vCPUs, summing to 67 min.", "r²SCAN+U relaxation in a fixed cell, 4 runs (spin-polarised, cell with vacuum): from 91 s (66 atoms, 6 k-points, 6 steps) to 33 min (110 atoms, 18 k-points, 14 steps) on 16 vCPUs (AMD EPYC), summing to 46 min.", "r²SCAN+U relaxation in a fixed cell (176 atoms, 18 k-points, spin-polarised, cell with vacuum, 8 steps): 19 min on 32 vCPUs (AMD EPYC).", "r²SCAN+U single point with band energies (176 atoms, 32 k-points, bands at 15 k-points, spin-polarised, cell with vacuum): 26 min on 32 vCPUs (AMD EPYC).", "r²SCAN+U single point with band energies (22 atoms, 3×3×3 k-mesh, bands at 1 k-point, spin-polarised): 8 s on 4 vCPUs (Intel Xeon 6975P-C).", "r²SCAN+U single point with band energies (110 atoms, 9 k-points, bands at 14 k-points, spin-polarised, cell with vacuum): 4.3 min on 16 vCPUs (AMD EPYC).", "HSE06 single point with band energies (22 atoms, 3×3×3 k-mesh, bands at 1 k-point, spin-polarised): 21 s on 16 vCPUs (AMD EPYC).", "HSE06 single point (110 atoms, 9 k-points, spin-polarised, cell with vacuum): 2.8 h on 32 vCPUs (AMD EPYC).", "HSE06 single point (66 atoms, 4 k-points, spin-polarised, cell with vacuum): 3.0 min on 16 vCPUs (AMD EPYC).", "Together these used 174 vCPU-hours and 3.3 min of an H100.", "These runs were for 7 cuts of its faces together."]}}